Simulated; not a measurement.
{"formula": "TaFe4Rh", "space_group": "F-43m", "property": "relaxed structure and formation energy", "method": {"name": "r²SCAN", "program": "dft", "known_error": "On magnetic metals in our tests, it missed measured formation enthalpies by 0.08 eV per atom and volumes by 2% on average. Its competing phases and elements may have used any of our builds. Put on one zero, their energies agreed within 0.13 meV per atom in nine of ten, but about one magnetic run in fifty ended in another state."}, "notes": ["A learned potential took the relaxation's first steps, and DFT finished it. No distortion of lower symmetry was looked for, except any that an order of spins or orbitals brings, so the crystal may be unstable against one.", "The values with spin–orbit coupling rest on a further run, with no atom moved and the spins started along c. All the others leave it out.", "The hull is built from a list of measured and predicted phases of these elements, in the same method. Most of those were relaxed by a learned potential and then loosely by DFT, which in a few left the potential's cell as it was.", "In our tests the cohesive energies of 22 transition metals missed by 0.4 eV per atom on average, and a compound carries its elements' errors in proportion.", "The states at the Fermi level are averaged over about 0.1 eV.", "The formation energy is relative to bcc Ta, ferromagnetic bcc Fe and fcc Rh.", "Our list of phases has no other structure of this formula, so none was compared.", "r²SCAN puts the magnetic metals Cr, Fe and Co too low in energy beside many of their compounds, so one that has been made can seem unstable, most of all where that element is among its competing phases. In our tests, the formation energies of CoSb, Co₂P, Zr₂Co, HfCo₂, FeGe, FeSi and Cr₃Si lay about 0.1 to 0.2 eV per atom above measured ones, but those of Pt's alloys with Cr or Fe (CrPt₃, FePt, FePt₃ and Fe₃Pt) lay about as far below.", "The magnetic orders were compared without spin–orbit coupling, which is strong on Rh, and can change which is lowest.", "r²SCAN can give a metal moments that are too large, or that the real one lacks, and can choose the wrong order."], "structure": {"cell": {"a": 6.769}, "sites": [["Ta", "4a", 0, 0, 0], ["Fe", "16e", 0.6249, 0.6249, 0.6249], ["Rh", "4c", 0.25, 0.25, 0.25]], "relaxed_in": "r²SCAN", "before_relaxation": {"source": "a calculated one from the Alexandria database", "space_group": "F-43m", "cell": {"a": 6.719}, "sites": [["Ta", "4a", 0, 0, 0], ["Fe", "16e", 0.6252, 0.6252, 0.6252], ["Rh", "4c", 0.25, 0.25, 0.25]]}}, "values": {"formation_energy_eV_per_atom": -0.113, "energy_above_hull_meV_per_atom": 67, "cohesive_energy_eV_per_atom": 5.46, "band_gap_eV": 0.0, "states_at_fermi_level_per_eV_per_atom": 1.09, "unenhanced_sommerfeld_coefficient_mJ_per_K2_per_mol_of_atoms": 2.56, "density_g_per_cm3": 10.86, "volume_Å3_per_atom": 12.92, "magnetic_order": "ferrimagnetic", "kind_of_order_is_decided_in_this_method": true, "net_moment_μB_per_formula_unit": 9.77, "formation_energy_with_spin_orbit_eV_per_atom": -0.115, "band_gap_with_spin_orbit_eV": 0.0, "states_at_fermi_level_with_spin_orbit_per_eV_per_atom": 1.07, "dimensions_of_bonding": 3, "is_polar": false, "nearest_neighbours_Å": {"Fe–Fe": 2.39, "Fe–Rh": 2.81, "Ta–Fe": 2.81}, "neighbours": {"Ta": "12 Fe at 2.81 Å and 4 Rh at 2.93 Å", "Fe": "6 Fe at 2.39 Å, 3 Rh at 2.81 Å and 3 Ta at 2.81 Å [icosahedron]", "Rh": "12 Fe at 2.81 Å and 4 Ta at 2.93 Å"}, "lowest_mixture_of_other_formulas": [{"formula": "TaFe5", "space_group": "F-43m", "share_of_atoms": 0.5, "formation_energy_eV_per_atom": -0.043, "structure_is_from": "Alexandria"}, {"formula": "TaRh2", "space_group": "I4_1/amd", "share_of_atoms": 0.25, "formation_energy_eV_per_atom": -0.633, "structure_is_from": "our own calculations"}, {"formula": "Fe", "share_of_atoms": 0.25}], "energy_above_that_mixture_meV_per_atom": 67}, "run_times": {"relaxation_and_ground_state": ["The learned potential PET-OMat, first guess at the structure, which DFT may not use (6 atoms): 8 s on 4 vCPUs (AMD EPYC).", "r²SCAN single point (6 atoms, 5×5×5 k-mesh, spin-polarised): 13 s on 4 vCPUs (AMD EPYC).", "r²SCAN relaxation (6 atoms, 8×8×8 k-mesh, spin-polarised, 5 steps): 17 s on 4 vCPUs (AMD EPYC).", "r²SCAN relaxation, 2 runs (spin-polarised): 17 s (12 atoms, 256 k-points, 5 steps) and 18 s (6 atoms, 8×8×8 k-mesh, 6 steps) on 16 vCPUs (AMD EPYC).", "r²SCAN single point, 11 runs: from 6 s (6 atoms, 432 k-points, light settings) to 34 s (12 atoms, 216 k-points, spin-polarised, light settings) on 4 vCPUs (AMD EPYC), summing to 3.4 min.", "r²SCAN single point (12 atoms, 784 k-points, spin-polarised): 17 s on 16 vCPUs (AMD EPYC).", "r²SCAN single point with band energies (6 atoms, 11×11×11 k-mesh, bands at 108 k-points, spin-polarised): 30 s on 4 vCPUs (AMD EPYC).", "r²SCAN single point with density of states (6 atoms, 6×6×6 k-mesh, 12×12×12 k-mesh for the density of states, spin-polarised): 15 s on 4 vCPUs (AMD EPYC).", "r²SCAN+SOC single point with density of states (6 atoms, 6×6×6 k-mesh, 12×12×12 k-mesh for the density of states): 22 s on 16 vCPUs (AMD EPYC).", "Together these used 39 vCPU-minutes."]}}